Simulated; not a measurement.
{"property": "adsorption energy", "adsorbate": "NH3", "adsorbate_name": "ammonia", "adsorbate_formula": "H3N", "surface": "bare θ-TaN(0001), ending in Ta", "series": ["Adsorption of the hydrides of C, N, O and F on bare θ-TaN(0001), ending in Ta, changing the element", "Adsorption of the hydrides of group 15 on bare θ-TaN(0001), ending in Ta, changing the element", "Adsorption of ammonia and the methylamines on bare θ-TaN(0001), ending in Ta, changing the number of methyl groups", "Adsorption of ammonia and the primary amines, RNH2, on bare θ-TaN(0001), ending in Ta, changing the group R", "Adsorption of NHx on bare θ-TaN(0001), ending in Ta, changing the number of H", "Adsorption of NH3 on the bare close-packed faces of TiN, TaN and WC, changing the compound"], "definition": "The energy of the slab with one adsorbate, less those of the relaxed clean slab and the free adsorbate, so that a negative one means binding. It has no zero-point, thermal or spin–orbit term.", "method": "Plane-wave PAW DFT, with a dipole correction and Gaussian smearing of 0.2 eV, extrapolated to none. r²SCAN+rVV10 relaxed the slabs at a cutoff of 570 eV with a shifted 2×2 mesh, and their energies are single points with a shifted 3×3 mesh. rev-vdW-DF2, vdW-DF2 and RPBE each relaxed the lowest structure and its references again, with no search of its own (so a looser form may be lower in it) and with the slab scaled to its own lattice, at 510 eV (570 for vdW-DF2). The free adsorbate is in a box, at Γ with 0.01 eV of smearing. The DFT code's cutoffs are the middle of a smooth edge, and its single points have its search for lower electronic states. The slab's runs have no spin.", "slab": "The slab was cut from the bulk crystal, with 7 atomic layers, and Ta outermost on both sides. The lowest 3 are held at the bulk's places. Its cell has 48 Ta and 36 N, and one adsorbate on one side, which is 1.12 per nm².", "search": "The learned potential PET-MAD with D3 and another learned potential proposed poses from 208 starts and 48 further moves. DFT took a few steps in 10 trials, and went on to relax 4. The search was for the whole molecule, and didn't look for its reactions, whose products may lie much lower. Starts were put in contact, so a barrier may lie between the gas and a structure here.", "known_errors": "Against 5 measured energies of small molecules on RuO₂, IrO₂ and TiN, r²SCAN+rVV10 failed our check. It missed them by 0.47 eV on average (41% of their mean), mostly binding too strongly. The other methods' errors in the energies were 31% in rev-vdW-DF2, 17% in vdW-DF2 and 36% in RPBE. Against the RPA on its own structures, on Cu, Ru, Mo and TiN, r²SCAN+rVV10 bound molecules more strongly by 0.42 eV on average (44%, in 38 cases), and atoms and radicals by 0.45 eV (12%, in 17). rev-vdW-DF2 did so by 21% and 13%. In 70 random cases, two searches that were at least as thorough as this one differed by over 0.05 eV in five (by up to 1.2 eV, or about 50%), and in a sixth only one of them found a minimum with the molecule whole. So a lower structure is missed in a few per cent or more. In 25 cases, 1.3 to 2 times the area moved the energy by 0.02 eV on average (1%), and 0.19 at most. On ten metallic faces two more held layers moved CO's and O's energies by 0.06 eV on average (2%), and by 0.13 at most.", "notes": ["θ-TaN has the structure of WC, and isn't the usual hexagonal phase, ε. Barrier films are mostly cubic or amorphous.", "The energies here count from a higher, metastable form."], "adsorption_energy_eV": {"r²SCAN+rVV10": -1.35, "rev-vdW-DF2": -1.23, "vdW-DF2": -1.0, "RPBE": -0.81}, "agreement": "The 4 functionals agree on the sign. They span 0.54 eV, or 40% of r²SCAN+rVV10's value.", "log10_of_the_desorption_rate_per_s": {"about": "Only an estimate, which takes the binding energy for the barrier. Its prefactor of 1e15 per second is assumed, and could be off by two or three powers of ten. Each 0.1 eV of error in the energy is about another, and r²SCAN+rVV10 mostly binds too strongly, so the true rate is probably higher, and may lie outside the range. A reaction may come first.", "150 °C": {"r²SCAN+rVV10": -1, "range_over_the_functionals": [-1, 5]}, "300 °C": {"r²SCAN+rVV10": 3, "range_over_the_functionals": [3, 8]}}, "in_r²SCAN+rVV10": {"geometry": {"about": "A bond here is a distance within 0.4 Å of the sum of two covalent radii, or 0.3 Å with H.", "binding": "Its N is bonded to 1 Ta of the surface.", "bonds_to_the_surface": {"adsorbate N (which had bonds to 3 H) to surface Ta (which had 3 N among its neighbours)": {"ang": [2.28], "bond_index_ICOBI": [0.46]}}, "height_of_its_lowest_N_over_the_outermost_Ta_ang": 2.39, "its_most_changed_bonds_free_and_adsorbed_ang": {"N–H": [[1.013, 1.017], [1.013, 1.017], [1.013, 1.017]]}, "angles_free_and_adsorbed_deg": {"at its bonded N": [[106.4, 106.5, 106.5], [108.1, 108.2, 108.2]]}, "largest_move_in_the_slab_but_for_H_ang": {"Ta": 0.11}, "shortest_distance_to_its_periodic_images_ang": 8.75}, "parts_of_the_energy_eV": {"straining_the_slab": 0.12, "straining_the_adsorbate": 0.01, "joining_the_two_in_those_shapes": -1.49}, "rVV10's_term_within_the_whole_eV": -0.17, "bader_charges_e": {"net_on_the_adsorbate's_atoms": 0.04, "at_its_closest_bonds_before_and_after": {"adsorbate N (which had bonds to 3 H)": [-1.05, -1.18], "surface Ta (which had 3 N among its neighbours)": [0.79, 0.96]}}, "dipole_of_the_free_adsorbate_debye": 1.5, "work_function_clean_and_covered_eV": [5.23, 4.22], "d_band_centre_of_the_clean_site_from_the_fermi_level_eV": {"Ta": 1.42}, "vibrations": {"about": "Harmonic and unscaled. The slab is fixed. Modes against the surface are rough, and those under 100 cm⁻¹ aren't listed.", "free_per_cm": [3594, 3594, 3467, 1668, 1667, 1039], "adsorbed_per_cm": [3520, 3517, 3391, 1614, 1613, 1210, 562, 544, 350, 148, 113, 108], "change_of_zero_point_energy_on_adsorption_eV": 0.1}, "other_relaxed_structures": [{"binding": "Its N is bonded to 1 Ta of the surface.", "closest_bonds": ["adsorbate N (which had bonds to 3 H) to surface Ta (which had 3 N among its neighbours), 2.29 Å"], "energy_from_the_same_zero_eV": -1.32}, {"binding": "Its N is bonded to 3 Ta of the surface, in a hollow with no atom of the next layer beneath it.", "closest_bonds": ["adsorbate N (which had bonds to 3 H) to surface Ta (which had 3 N among its neighbours), 2.58 Å", "adsorbate N (which had bonds to 3 H) to surface Ta (which had 3 N among its neighbours), 2.59 Å"], "energy_from_the_same_zero_eV": -1.18}], "structure": {"about": "In Å, from the slab's nearest atom, with z along the outward normal.", "cell_ang": [[10.15, 0.0, 0.0], [-5.075, 8.79, 0.0], [0.0, 0.0, 26.0]], "adsorbate": ["N -0.01 -0.02 2.28", "H -0.48 -0.84 2.64", "H -0.49 0.80 2.64", "H 0.94 -0.01 2.64"], "nearest_atoms_of_the_slab": ["Ta 0.00 0.00 0.00", "Ta 0.01 -2.95 -0.12", "Ta -2.56 1.47 -0.12", "Ta -2.56 -1.47 -0.12", "Ta 2.55 -1.49 -0.12", "Ta 2.55 1.48 -0.12", "Ta 0.01 2.95 -0.12", "N 0.84 -1.46 -1.56", "N -1.69 0.00 -1.56", "N 0.84 1.46 -1.56"]}}, "as_the_other_functionals_relaxed_it": {"rev-vdW-DF2": {"lattice_longer_by_percent": 0.3, "bond_from_its_N_to_Ta_ang": 2.29}, "vdW-DF2": {"lattice_longer_by_percent": 2.7, "bond_from_its_N_to_Ta_ang": 2.36}, "RPBE": {"lattice_longer_by_percent": 1.2, "bond_from_its_N_to_Ta_ang": 2.34}}, "orbital_levels_from_the_vacuum_eV": {"about": "An empty level within 1.2 eV of the vacuum is left out.", "r²SCAN+rVV10": {"free_adsorbate": {"highest_filled": -6.49}}}, "runs_below": "They are those on the slab with its adsorbate, and any that ran out of memory. The references' had like inputs, and are left out with their warnings. The first steps were stopped after six on purpose, which the DFT code can call a failure.", "run_times": ["relaxations with a learned potential, and not DFT (88 atoms): 9 s on one shared H100.", "search for poses with the learned potential PET-MAD-S 1.6.0 and D3 (88 atoms): 601 s on 16 vCPUs (AMD EPYC).", "r²SCAN+rVV10 first steps from several poses in the DFT code, 3 runs (88 atoms): 476 to 826 s each on 8 vCPUs (AMD EPYC, Intel Xeon).", "r²SCAN+rVV10 relaxation, 2 runs (88 atoms): 89 to 204 s each on 8 vCPUs (AMD EPYC).", "r²SCAN+rVV10 forces at displaced structures, for vibrations, in the DFT code (88 atoms): 1,492 s on 8 vCPUs (AMD EPYC).", "run in the DFT code that needed more memory, 2 runs: 405 to 658 s each on 8 vCPUs (AMD EPYC).", "r²SCAN+rVV10 single point (88 atoms): 540 s on 16 vCPUs (Intel Xeon).", "r²SCAN+rVV10 single point, 2 runs (88 atoms): 398 to 423 s each on 8 vCPUs (AMD EPYC).", "rev-vdW-DF2 relaxation (88 atoms): 118 s on 8 vCPUs (AMD EPYC).", "rev-vdW-DF2 single point (88 atoms): 100 s on 8 vCPUs (AMD EPYC).", "vdW-DF2 relaxation (88 atoms): 249 s on 8 vCPUs (AMD EPYC).", "vdW-DF2 single point (88 atoms): 156 s on 8 vCPUs (AMD EPYC).", "RPBE relaxation (88 atoms): 81 s on 8 vCPUs (AMD EPYC).", "RPBE single point (88 atoms): 99 s on 8 vCPUs (AMD EPYC)."]}